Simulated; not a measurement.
{"formula": "BiCu3Ni4O12", "space_group": "Im-3", "property": "relaxed structure and formation energy", "method": {"name": "r²SCAN+U (U = 2.4 eV on Ni)", "program": "dft", "known_error": "On oxides and halides with a U in our tests, it missed measured formation enthalpies by 0.03 eV per atom and volumes by 1% on average. Its competing phases and elements may have used any of our builds. Put on one zero, their energies agreed within 0.13 meV per atom in nine of ten, but about one magnetic run in fifty ended in another state."}, "notes": ["A learned potential took the relaxation's first steps, and DFT finished it. No distortion of lower symmetry was looked for, except any that an order of spins or orbitals brings, so the crystal may be unstable against one.", "The values with spin–orbit coupling rest on a further run, with no atom moved and the spins started along c. All the others leave it out. In our tests on four compounds of Pb, formation energies lay 0.12 eV per atom below measured enthalpies on average without the coupling, and 0.03 below with it.", "The hull is built from a list of measured and predicted phases of these elements, in the same method. Most of those were relaxed by a learned potential and then loosely by DFT, which in a few left the potential's cell as it was.", "The energies of the metals with a U, and of O₂, F₂ and Cl₂, each have a shift that is fitted to measured formation enthalpies.", "The states at the Fermi level are averaged over about 0.1 eV.", "The formation energy is relative to rhombohedral Bi, fcc Cu, Ni's fitted energy and O₂'s fitted energy.", "Our list of phases has no other structure of this formula, so none was compared.", "r²SCAN binds monovalent Cu in oxides too weakly against divalent Cu and the metal, by about 0.1 eV for each Cu atom in our test against measurement. So it makes Cu₂O unstable against CuO and Cu, though the real one is stable.", "r²SCAN+U can choose the wrong magnetic order, or give one to a crystal that really has none."], "caution": "Some of these results are doubtful; see the notes after them.", "structure": {"cell": {"a": 7.234}, "sites": [["Bi", "2a", 0, 0, 0], ["Cu", "6b", 0, 0.5, 0.5], ["Ni", "8c", 0.25, 0.25, 0.25], ["O", "24g", 0, 0.1727, 0.3119]], "relaxed_in": "r²SCAN+U (U = 2.4 eV on Ni)", "before_relaxation": {"source": "a calculated one from the Alexandria database", "space_group": "Im-3", "cell": {"a": 7.332}, "sites": [["Bi", "2a", 0, 0, 0], ["Cu", "6b", 0, 0.5, 0.5], ["Ni", "8c", 0.25, 0.25, 0.25], ["O", "24g", 0, 0.1709, 0.3111]]}}, "values": {"formation_energy_eV_per_atom": -0.923, "energy_above_hull_meV_per_atom": 22, "band_gap_eV": 0.0, "states_at_fermi_level_per_eV_per_atom": 0.18, "unenhanced_sommerfeld_coefficient_mJ_per_K2_per_mol_of_atoms": 0.42, "density_g_per_cm3": 7.25, "volume_Å3_per_atom": 9.46, "magnetic_order": "ferromagnetic", "kind_of_order_is_decided_in_this_method": true, "net_moment_μB_per_formula_unit": 4.0, "formation_energy_with_spin_orbit_eV_per_atom": -0.897, "band_gap_with_spin_orbit_eV": 0.0, "states_at_fermi_level_with_spin_orbit_per_eV_per_atom": 0.19, "dimensions_of_bonding": 3, "is_polar": false, "nearest_neighbours_Å": {"Cu–O": 1.85, "Ni–O": 1.95, "Bi–O": 2.58}, "neighbours": {"Bi": "12 O at 2.58 Å [BiO₁₂ icosahedron]", "Cu": "4 O at 1.85 Å [CuO₄ square, angles 85 to 95°]", "Ni": "6 O at 1.95 Å [NiO₆ octahedron]", "O": "1 Cu at 1.85 Å, 2 Ni at 1.95 Å and 1 Bi at 2.58 Å"}, "shortest_distances_of_other_pairs_Å": {"Bi–Ni": 3.13, "Cu–Ni": 3.13, "Bi–Cu": 3.62, "Cu–Cu": 3.62, "Ni–Ni": 3.62}, "lowest_mixture_of_other_formulas": [{"formula": "Ni7O8", "space_group": "Fm-3m", "share_of_atoms": 0.429, "formation_energy_eV_per_atom": -1.166, "structure_is_from": "our own calculations"}, {"formula": "BiCu2O4", "space_group": "I4_1/a", "share_of_atoms": 0.35, "formation_energy_eV_per_atom": -1.021, "structure_is_from": "our own calculations"}, {"formula": "Cu3O4", "space_group": "P2_1/c", "share_of_atoms": 0.117, "formation_energy_eV_per_atom": -0.753, "structure_is_by_analogy": true}, {"formula": "O2", "share_of_atoms": 0.105}], "energy_above_that_mixture_meV_per_atom": 22}, "notes_on_the_results": {"notes": ["Through its 12 O, Bi shares faces with 8 Ni, and edges with 6 Cu. Through its 4 O, Cu shares edges with 2 Bi, and corners with 8 Ni. Through its 6 O, Ni shares faces with 2 Bi, and corners with 6 Cu and 6 Ni (Ni–O–Ni 137°).", "The relaxed crystal is itself among the listed phases, one from Alexandria.", "The Ni ions lie on a symmetry axis and, by a rough count from the net moment, may have their d level partly filled, and no run started from a Jahn–Teller distortion that alternates from ion to ion. So r²SCAN+U could have missed a gap that needs such a distortion, or an order of the orbitals or charges.", "Occupations of the d shells' natural orbitals, out of 1 for each spin, with U = 2.4 eV on Ni: Ni, majority 1.00, 0.99 × 2, 0.84 × 2 and minority 1.00, 0.99 × 2, 0.25 × 2.", "The electrons with a U may settle in several states, and this is the lowest that a search found in this cell.", "The crystal comes out as a metal with its U, which suits insulators: a U favours moments, and an order of charges or orbitals that would open a gap can be missed."]}, "run_times": {"relaxation_and_ground_state": ["The learned potential PET-OMat, first guess at the structure, which DFT may not use (20 atoms): 11 s on 4 vCPUs (AMD EPYC).", "r²SCAN+U single point, 22 runs (20 atoms): from 7 s (3×3×3 k-mesh, spin-polarised, light settings) to 65 s (4×4×4 k-mesh, spin-polarised) on 4 vCPUs (AMD EPYC), summing to 9.1 min.", "r²SCAN+U single point, 13 runs (spin-polarised): from 14 s (20 atoms, 6×6×6 k-mesh, light settings) to 3.3 min (80 atoms, 128 k-points) on 16 vCPUs (AMD EPYC), summing to 12 min.", "r²SCAN+U search for the lowest filling of the orbitals, 3 runs (20 atoms, 3×3×3 k-mesh, spin-polarised, light settings): 14 to 16 s each on 4 vCPUs (AMD EPYC), summing to 44 s.", "r²SCAN+U relaxation, 5 runs (spin-polarised): from 14 s (20 atoms, 6×6×6 k-mesh, 6 steps) to 2.2 min (40 atoms, 250 k-points, 4 steps) on 16 vCPUs (AMD EPYC), summing to 6.7 min.", "r²SCAN+U single point with band energies, 2 runs (20 atoms, 8×8×8 k-mesh, spin-polarised): 15 s (bands at 16 k-points) and 16 s (bands at 90 k-points) on 16 vCPUs (AMD EPYC).", "r²SCAN+U single point with density of states (20 atoms, 5×5×5 k-mesh, 10×10×10 k-mesh for the density of states, spin-polarised): 15 s on 16 vCPUs (AMD EPYC).", "r²SCAN+U+SOC single point with density of states (20 atoms, 5×5×5 k-mesh, 10×10×10 k-mesh for the density of states): 1.7 min on 16 vCPUs (AMD EPYC).", "Together these used 6.3 vCPU-hours."]}}